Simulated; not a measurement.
{"formula": "La2PdPt4Ga3", "space_group": "P-4m2", "property": "orbital make-up of the electronic states", "method": {"name": "r²SCAN, with Löwdin's projections of the states", "program": "our DFT code", "known_error": "In our tests on 61 crystals, our DFT code and VASP agreed within 0.05 eV on a centre and 1 point on a share nine times in ten, but another choice of orbitals often changes a share by 10 to 60% of itself, and typically moves a centre by 0.1 eV, or by 0.3 for an early metal's d and 0.7 for a metal's p."}, "notes": ["Our DFT code projects the states on free atoms' orbitals, made orthogonal by Löwdin's method, and our own script averages over energy, so counts and shares are approximate.", "A shell's centre is the mean energy of the middle 80% of its filled states, over all its element's atoms, and its marks are the means around their 10% and 90% points. Its count includes its share of the bonds, so a formally empty shell has one too.", "Energies are from the Fermi level, and states are counted down to −12 eV, or −17 for La 5d, Ga 4s and Ga 4p. A shell may have gaps between its marks, so its centre is a mean and needn't be a level. Weight in a distant band can pull a mark far out, and the centre too.", "Densities of states are of both spins, and are converged to about 5%, except beside narrow peaks and in dips. Those at the Fermi level are averaged over about 0.1 eV, so beside a steep edge they take in its tail.", "The rest of the states lies in shells that aren't named, such as most elements' outer s, or in no orbital, as between the atoms. Most metals' empty p shells aren't projected on, so their neighbours' counts and shares take in part of that weight.", "The d shell of La is wide enough to take in part of the neighbours' states, so its weight in the filled states and at the Fermi level can be too high.", "The f shell of La is empty in the free atom, so its count is mixed in from other states, and its weight in the filled states and at the Fermi level depends much on the projection.", "These states are calculated without spin–orbit coupling, which would split Pt 5d."], "structure": {"cell": {"a": 4.144, "c": 11.303}, "sites": [["La", "2g", 0, 0.5, 0.242], ["Pd", "1a", 0, 0, 0], ["Pt", "1c", 0.5, 0.5, 0.5], ["Pt", "1d", 0, 0, 0.5], ["Pt", "2g", 0, 0.5, 0.8477], ["Ga", "1b", 0.5, 0.5, 0], ["Ga", "2g", 0, 0.5, 0.6272]], "relaxed_in": "r²SCAN", "starting_structure": "a calculated one from the Alexandria database"}, "values": {"filled_shells": {"La 5d": {"electrons_per_atom": 2.0, "centre_eV": -2.97, "lower_mark_eV": -6.7, "upper_mark_eV": -0.4}, "La 4f": {"electrons_per_atom": 0.2, "centre_eV": -2.24, "lower_mark_eV": -4.6, "upper_mark_eV": -0.2}, "Pd 4d": {"electrons_per_atom": 9.3, "centre_eV": -2.82, "lower_mark_eV": -4.6, "upper_mark_eV": -1.2}, "Pt 5d": {"electrons_per_atom": 8.9, "centre_eV": -3.62, "lower_mark_eV": -5.2, "upper_mark_eV": -1.9}, "Ga 4s": {"electrons_per_atom": 1.2, "centre_eV": -6.87, "lower_mark_eV": -8.7, "upper_mark_eV": -1.5}, "Ga 4p": {"electrons_per_atom": 2.1, "centre_eV": -3.4, "lower_mark_eV": -5.9, "upper_mark_eV": -0.5}}, "states_at_the_fermi_level_per_eV_per_atom": 0.39, "mean_states_per_eV_per_atom_in_ranges_from_the_fermi_level": {"−1.5 to 0 eV": 0.49, "−0.3 to 0 eV": 0.5, "0 to 0.3 eV": 0.38, "0 to 1.5 eV": 0.55}, "shares_at_the_fermi_level_percent": {"Ga 4p": 28, "La 5d": 24, "Pt 5d": 20, "Pd 4d": 6, "Ga 4s": 5, "La 4f": 4, "the rest": 12}, "states_at_the_fermi_level_per_eV_per_atom_of_its_element": {"La 5d": 0.48, "La 4f": 0.075, "Pd 4d": 0.23, "Pt 5d": 0.19, "Ga 4s": 0.071, "Ga 4p": 0.37}}, "ground_state": {"method": "r²SCAN", "program": "our DFT code", "energy_above_hull_meV_per_atom": 37, "magnetic_order": "none"}, "notes_on_the_results": {"notes": ["Within 1.5 eV of the Fermi level the density of states, per eV and atom and averaged over about 0.1 eV, is highest (0.78) at −1.40 eV. Within 1.5 eV of the Fermi level it is lowest (0.35) at −0.70 eV."]}, "run_times": {"this_property": ["Our DFT code, r²SCAN single point with density of states (10 atoms, 324 k-points, 1,536-point k-mesh for the density of states): 49 s on 16 vCPUs (AMD EPYC)."]}}